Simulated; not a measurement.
{"formula": "ScPd5Si", "space_group": "P4/mmm", "property": "relaxed structure and formation energy", "method": {"name": "r²SCAN", "program": "dft", "known_error": "On alloys and other crystals with few anions or none in our tests, it missed measured formation enthalpies by 0.05 eV per atom and volumes by 1.5% on average. Its competing phases and elements may have used one too. Put on one zero, their energies agreed within 0.13 meV per atom in nine of ten, but about one magnetic run in fifty ended in another state."}, "notes": ["A learned potential took the relaxation's first steps, and DFT finished it. No distortion of lower symmetry was looked for, except any that an order of spins or orbitals brings, so the crystal may be unstable against one.", "The hull is built from a list of measured and predicted phases of these elements, in the same method. Most of those were relaxed by a learned potential and then loosely by DFT, which in a few left the potential's cell as it was.", "In our tests the cohesive energies of 22 transition metals missed by 0.4 eV per atom on average, and a compound carries its elements' errors in proportion.", "The states at the Fermi level are averaged over about 0.1 eV.", "A label such as Pd1 counts that element's sites, in the structure's order.", "Our list of phases has no other structure of this formula, so none was compared."], "structure": {"cell": {"a": 3.947, "c": 6.944}, "sites": [["Sc", "1a", 0, 0, 0], ["Pd", "1c", 0.5, 0.5, 0], ["Pd", "4i", 0, 0.5, 0.2944], ["Si", "1d", 0.5, 0.5, 0.5]], "relaxed_in": "r²SCAN", "before_relaxation": {"source": "a calculated one from the Alexandria database", "space_group": "P4/mmm", "cell": {"a": 3.983, "c": 7.003}, "sites": [["Sc", "1a", 0, 0, 0], ["Pd", "1c", 0.5, 0.5, 0], ["Pd", "4i", 0, 0.5, 0.2941], ["Si", "1d", 0.5, 0.5, 0.5]]}}, "values": {"formation_energy_eV_per_atom": -0.844, "energy_above_hull_meV_per_atom": 0, "cohesive_energy_eV_per_atom": 5.01, "band_gap_eV": 0.0, "states_at_fermi_level_per_eV_per_atom": 0.16, "unenhanced_sommerfeld_coefficient_mJ_per_K2_per_mol_of_atoms": 0.37, "density_g_per_cm3": 9.29, "volume_Å3_per_atom": 15.45, "magnetic_order": "none", "dimensions_of_bonding": 3, "is_polar": false, "nearest_neighbours_Å": {"Pd–Si": 2.44, "Sc–Pd": 2.79}, "neighbours": {"Sc": "12 Pd (4 at 2.79 and 8 at 2.84 Å) [cuboctahedron]", "Pd1": "4 Sc at 2.79 Å and 8 Pd at 2.84 Å [cuboctahedron]", "Pd2": "2 Si at 2.44 Å (108° apart), 7 Pd (4 at 2.79, 2 at 2.84 and 1 at 2.86 Å) and 2 Sc at 2.84 Å", "Si": "8 Pd at 2.44 Å [cube]"}, "shortest_distances_of_other_pairs_Å": {"Sc–Sc": 3.95, "Si–Si": 3.95}, "lowest_mixture_of_other_formulas": [{"formula": "ScPd7Si2", "space_group": "I4/mmm", "share_of_atoms": 0.714, "formation_energy_eV_per_atom": -0.774, "structure_is_from": "Alexandria"}, {"formula": "ScPd3", "space_group": "Pm-3m", "share_of_atoms": 0.286, "formation_energy_eV_per_atom": -0.867, "structure_is_from": "the Materials Project"}], "energy_above_that_mixture_meV_per_atom": -43}, "notes_on_the_results": {"notes": ["The formation energy is relative to hcp Sc (ferromagnetic in r²SCAN, unlike the real metal; the moments lower it by about 40 meV per atom), fcc Pd (ferromagnetic in r²SCAN, unlike the real metal; the moments lower it by about 10 meV per atom) and diamond Si.", "The relaxed crystal is itself among the listed phases, one from Alexandria.", "No lower state came from starting with parallel spins."]}, "run_times": {"relaxation_and_ground_state": ["The learned potential PET-MAD, first guess at the structure, which DFT may not use (7 atoms): 12 s on 4 vCPUs (AMD EPYC).", "r²SCAN single point, 5 runs (7 atoms): from 6 s (294 k-points, light settings) to 12 s (810 k-points) on 4 vCPUs (AMD EPYC), summing to 46 s.", "r²SCAN relaxation (7 atoms, 384 k-points, 6 steps): 15 s on 4 vCPUs (AMD EPYC).", "r²SCAN single point with band energies (7 atoms, 392 k-points, bands at 205 k-points): 15 s on 4 vCPUs (AMD EPYC).", "Together these used 5.9 vCPU-minutes."]}}